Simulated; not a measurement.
{"material": "amorphous SiO₂/largely crystalline HfO₂ with an oxide layer of 50% B and 50% Ba, at 10.9×10¹⁴ cations/cm²", "family": "thinner and thicker dipole layers between amorphous silica and largely crystalline hafnia", "design": {"dopant": "B", "codopant": "Ba", "share": 50, "cations": 12}, "added_cations_1e14_per_cm2": {"B": 5.44, "Ba": 5.44}, "method": "Learned potentials made this structure. NEP89 quenched the two films, and PET-MAD relaxed them, and then, with every mass set to 25 u, melted the middle of the stack at 5000 K, held it at 3200 K for 4.5 ps, cooled it to 1400 K in 9 ps and then to 100 K, and relaxed it. r²SCAN at 500 eV (PAW, Γ point, dipole correction) then relaxed it for up to 12 steps, towards 0.12 eV/Å. Atoms tagged 0 stayed where the potentials put them, and those tagged 2 moved as one body. The undoped stacks' and crystalline oxides' values were calculated beforehand in the DFT code, with the same PAW files. A threshold shift is the vacuum step of a blank, which is the same stack with a layer of HfO₂, less this stack's. The blank's layer has as many cations as this one. What HSE06 adds to the blank is taken from a blank with eight. No cell was tested for whether bonds still join the silica to the hafnia.", "check_against_measurements": "At this dose the method failed its check. With La, Al and Y, mean shifts from the blank were 0.37 V off, where predicting no shift gives 0.29, though the three came out in the measured order. From the stack with no layer, which wasn't the check's zero, they were 0.20 V off. The measured values were interpolated or scaled from other doses, and the other elements and quantities are unchecked at this one. No measured shift was compared for B. No measured shift was compared for Ba.", "limits": "There is no silicon channel, gate metal or fixed charge, and the layer was put at the interface by hand. The potentials have no explicit long-range electrostatics. PET-MAD's energies favour large dipoles more than r²SCAN's do, so it probably exaggerates differences between layers. The slab's free faces can set its gap. The melt's height is fixed by an assumed volume for each oxide, which the added thickness mostly repeats.", "note": "This is one small glass. Its step scatters from glass to glass by 0.6 to 1.2 V, depending on the layer, so only the mean of many is a prediction. A state's shares are as the DFT code divides it among the atoms, and another division would give other shares.", "zero_of_the_shifts": "The blank only adds HfO₂ to HfO₂, which should shift nothing, yet its vacuum step lies 0.41 ± 0.05 V from that of the stack with no layer, for an unknown cause. So the zero of these shifts is unsure by about that much, and those from the blank were mostly more negative than the measured ones.", "threshold_shift_of_all_cells_V": {"mean": -1.171, "standard_error": 0.091, "cells": 126, "mean_from_the_stack_with_no_layer": -0.758}, "r2SCAN": {"vacuum_step_hafnia_less_silica_eV": -1.621, "slab_gap_eV": 4.043, "highest_filled_state_shares": {"Si": 0.04, "O": 0.95, "Hf": 0.0, "Ba": 0.01, "B": 0.0}, "lowest_empty_state_shares": {"Si": 0.0, "O": 0.4, "Hf": 0.6, "Ba": 0.0, "B": 0.0}, "threshold_shift_V": -0.607, "largest_force_left_eV_per_angstrom": 0.854, "dopants": {"B": {"effective_coordination_number": 3.1, "oxygen_bond_angstrom": 1.396, "share_of_its_oxygens_on_Si": 0.27, "share_of_its_oxygens_on_Hf": 0.47}, "Ba": {"effective_coordination_number": 5.25, "oxygen_bond_angstrom": 2.652, "share_of_its_oxygens_on_Si": 0.52, "share_of_its_oxygens_on_Hf": 0.44}}, "Si_O_Si_bridges": 41, "oxygens_on_one_Si": 14, "O_O_bonds": 0}, "structure_from_the_learned_potentials": {"cell_angstrom": [10.5, 10.5, 31.0], "elements": "Si O O O O O O Si O Si O O Si O Si Si O O O O O O O Si O Si Si Si O Si O O Si O Si O O O Si Si O O O O O O Si Si O O O O O O Si Si O O O O O Si Si O O O O Si O Si O Si O Hf Hf O Hf Hf Hf O O Hf Hf O O Hf Hf O Hf O O O O O O O Hf O Hf Hf O O O Hf O O O O O O Hf O O Hf O O O Hf O O O Hf O O O Hf O Hf O O O O O O O Hf Hf O Hf Hf O O O O Ba O O O Ba B O O B O B B O O O O Ba B O O O B O O Ba Ba Ba", "tags": "000101010101000101100110101010011100000101101001111000110010110010111110122221212221221211212122211112212211221111111222222112211121212112212111111111111111111111111111111", "positions_angstrom": [[4.192, 7.309, 6.505], [10.113, 2.678, 7.181], [5.676, 0.878, 5.383], [2.849, 7.683, 10.306], [7.445, 2.252, 6.889], [6.333, 9.792, 12.586], [2.158, 2.069, 6.66], [8.054, 0.369, 9.942], [2.629, 6.923, 6.278], [0.871, 0.547, 14.238], [1.363, 6.406, 8.606], [4.025, 3.199, 9.95], [7.486, 5.762, 8.84], [6.693, 7.176, 8.727], [5.198, 10.013, 6.202], [0.812, 2.805, 12.442], [8.448, 8.192, 6.639], [7.718, 5.364, 10.41], [6.193, 8.951, 17.57], [10.499, 6.681, 6.238], [5.989, 3.708, 5.516], [1.841, 2.259, 11.273], [9.861, 2.156, 12.038], [3.377, 1.341, 7.456], [3.449, 3.413, 17.986], [1.363, 6.176, 6.978], [5.873, 3.556, 13.056], [5.959, 2.256, 6.266], [4.68, 4.268, 12.164], [1.162, 3.162, 7.342], [6.44, 9.789, 7.224], [9.121, 6.039, 12.667], [1.852, 6.497, 10.136], [2.781, 0.973, 17.022], [8.837, 1.728, 7.486], [5.156, 6.067, 6.146], [8.263, 9.516, 9.042], [6.666, 4.734, 7.886], [5.213, 7.354, 9.343], [0.224, 5.979, 12.52], [4.788, 8.552, 5.599], [2.604, 5.163, 10.79], [4.976, 5.81, 9.95], [4.737, 2.256, 7.366], [1.28, 2.121, 13.857], [1.644, 3.34, 8.897], [6.424, 5.077, 6.292], [4.125, 4.652, 10.662], [7.119, 4.54, 12.878], [4.434, 8.013, 13.102], [4.261, 7.598, 18.005], [8.926, 6.031, 8.156], [8.643, 1.626, 9.094], [3.774, 10.405, 6.872], [5.696, 8.307, 12.174], [7.688, 5.789, 11.993], [4.245, 7.67, 8.103], [7.83, 5.786, 5.791], [5.347, 8.431, 10.558], [1.404, 4.589, 6.655], [0.718, 4.388, 12.622], [2.434, 2.132, 18.013], [8.938, 6.659, 6.646], [8.978, 0.225, 6.874], [4.684, 5.002, 16.395], [2.813, 1.052, 8.953], [0.494, 6.557, 11.029], [2.59, 2.441, 9.846], [1.006, 6.804, 13.632], [5.805, 0.696, 11.862], [6.81, 7.115, 12.262], [8.029, 9.513, 7.432], [9.824, 9.809, 19.9], [9.58, 1.507, 25.19], [4.332, 9.341, 24.089], [0.833, 7.902, 25.613], [6.081, 1.506, 25.19], [0.75, 3.122, 20.221], [9.58, 6.757, 25.189], [4.334, 9.582, 21.926], [2.582, 8.224, 23.796], [7.83, 9.344, 24.092], [2.581, 6.753, 25.186], [4.355, 4.364, 21.815], [0.828, 5.461, 25.556], [0.831, 4.09, 24.087], [9.543, 5.643, 21.602], [7.826, 5.463, 25.562], [2.593, 0.497, 21.476], [0.865, 9.633, 21.954], [7.832, 2.656, 25.616], [6.034, 7.532, 20.218], [6.081, 2.976, 23.801], [7.543, 1.686, 21.314], [7.832, 7.905, 25.617], [4.33, 7.902, 25.615], [7.829, 4.093, 24.09], [0.903, 2.672, 18.15], [6.209, 5.984, 21.513], [6.093, 0.366, 21.513], [7.803, 9.741, 21.938], [2.581, 2.974, 23.795], [4.329, 2.652, 25.615], [4.217, 8.278, 20.266], [7.826, 0.214, 25.565], [9.569, 0.254, 23.605], [7.202, 5.224, 19.571], [4.23, 6.891, 21.784], [0.833, 2.652, 25.614], [2.576, 0.249, 23.604], [3.255, 5.535, 17.933], [8.029, 6.885, 21.636], [2.61, 9.663, 19.939], [4.205, 3.225, 20.117], [2.626, 7.036, 19.79], [0.62, 6.896, 21.324], [5.907, 2.609, 19.258], [0.831, 9.34, 24.088], [9.58, 8.228, 23.801], [6.076, 0.253, 23.605], [0.828, 0.211, 25.558], [4.331, 4.091, 24.088], [2.578, 5.499, 23.603], [9.562, 1.967, 20.023], [4.949, 5.219, 19.254], [6.081, 6.754, 25.189], [6.075, 5.502, 23.603], [2.51, 5.786, 21.482], [0.906, 1.65, 21.634], [5.584, 10.084, 19.591], [4.331, 0.211, 25.56], [0.862, 4.371, 21.984], [6.082, 8.227, 23.801], [4.406, 1.64, 21.473], [9.568, 5.503, 23.604], [7.934, 3.228, 20.018], [9.534, 0.45, 21.473], [9.58, 2.978, 23.801], [2.581, 1.504, 25.188], [0.967, 8.474, 20.032], [4.33, 5.46, 25.559], [6.32, 2.03, 12.737], [7.755, 4.334, 21.916], [2.414, 4.503, 19.912], [0.921, 8.174, 15.855], [5.802, 2.826, 16.701], [5.228, 3.595, 14.566], [2.175, 6.077, 16.5], [9.527, 0.938, 17.578], [5.274, 3.859, 15.991], [6.466, 0.774, 17.656], [4.238, 0.755, 11.986], [6.477, 2.31, 17.886], [0.243, 7.965, 18.32], [6.023, 10.174, 18.295], [6.165, 5.645, 18.805], [7.824, 2.765, 18.021], [10.344, 0.275, 15.409], [8.931, 0.095, 11.264], [2.182, 10.129, 14.355], [4.376, 0.659, 15.031], [5.568, 7.706, 17.763], [6.544, 0.73, 10.402], [2.627, 1.852, 19.72], [9.687, 4.476, 19.963], [9.768, 0.784, 12.054], [0.119, 0.041, 12.824], [6.407, 6.584, 17.78], [2.448, 9.559, 11.681], [8.288, 7.893, 19.161], [3.373, 5.867, 14.107]]}, "structure_after_r2SCAN": {"cell_angstrom": [10.5, 10.5, 31.0], "elements": "Si O O O O O O Si O Si O O Si O Si Si O O O O O O O Si O Si Si Si O Si O O Si O Si O O O Si Si O O O O O O Si Si O O O O O O Si Si O O O O O Si Si O O O O Si O Si O Si O Hf Hf O Hf Hf Hf O O Hf Hf O O Hf Hf O Hf O O O O O O O Hf O Hf Hf O O O Hf O O O O O O Hf O O Hf O O O Hf O O O Hf O O O Hf O Hf O O O O O O O Hf Hf O Hf Hf O O O O Ba O O O Ba B O O B O B B O O O O Ba B O O O B O O Ba Ba Ba", "tags": "000101010101000101100110101010011100000101101001111000110010110010111110122221212221221211212122211112212211221111111222222112211121212112212111111111111111111111111111111", "positions_angstrom": [[4.192, 7.309, 6.505], [10.113, 2.678, 7.181], [5.676, 0.878, 5.383], [2.875, 7.601, 10.404], [7.445, 2.252, 6.889], [6.459, 9.88, 12.518], [2.158, 2.069, 6.66], [8.069, 0.369, 9.935], [2.629, 6.923, 6.278], [0.922, 0.359, 14.236], [1.363, 6.406, 8.606], [4.039, 3.171, 9.941], [7.486, 5.762, 8.84], [6.693, 7.176, 8.727], [5.198, 10.013, 6.202], [0.741, 2.702, 12.446], [8.448, 8.192, 6.639], [7.759, 5.411, 10.386], [7.206, 10.238, 16.852], [10.499, 6.681, 6.238], [5.989, 3.708, 5.516], [1.82, 2.224, 11.282], [9.833, 1.998, 12.018], [3.377, 1.341, 7.456], [4.77, 4.448, 17.331], [1.363, 6.176, 6.978], [5.944, 3.657, 13.057], [5.959, 2.256, 6.266], [4.741, 4.288, 12.122], [1.162, 3.162, 7.342], [6.44, 9.789, 7.224], [9.123, 6.167, 12.649], [1.857, 6.438, 10.148], [3.562, 1.957, 16.576], [8.837, 1.728, 7.486], [5.156, 6.067, 6.146], [8.263, 9.516, 9.042], [6.666, 4.734, 7.886], [5.213, 7.354, 9.343], [0.203, 5.903, 12.536], [4.788, 8.552, 5.599], [2.611, 5.096, 10.775], [4.971, 5.812, 9.935], [4.737, 2.256, 7.366], [1.159, 2.006, 13.881], [1.644, 3.34, 8.897], [6.424, 5.077, 6.292], [4.147, 4.628, 10.643], [7.274, 4.492, 12.716], [4.504, 8.333, 13.072], [5.403, 8.733, 17.164], [8.926, 6.031, 8.156], [8.643, 1.626, 9.094], [3.774, 10.405, 6.872], [5.758, 8.429, 12.108], [7.717, 5.851, 11.954], [4.245, 7.67, 8.103], [7.83, 5.786, 5.791], [5.355, 8.481, 10.511], [1.404, 4.589, 6.655], [0.558, 4.275, 12.584], [3.619, 3.284, 17.427], [8.938, 6.659, 6.646], [8.978, 0.225, 6.874], [5.576, 6.146, 15.734], [2.813, 1.052, 8.953], [0.514, 6.485, 11.049], [2.588, 2.443, 9.858], [1.008, 6.603, 13.714], [5.838, 0.778, 11.846], [6.743, 7.124, 12.24], [8.029, 9.513, 7.432], [11.278, 11.181, 19.227], [10.902, 2.838, 24.536], [5.654, 10.672, 23.435], [2.155, 9.233, 24.959], [7.403, 2.837, 24.536], [2.048, 4.446, 19.604], [10.902, 8.088, 24.535], [5.656, 10.914, 21.289], [3.904, 9.555, 23.142], [9.152, 10.675, 23.438], [3.904, 8.084, 24.532], [5.765, 5.653, 21.121], [2.15, 6.792, 24.902], [2.153, 5.421, 23.433], [10.842, 7.062, 20.909], [9.148, 6.794, 24.908], [3.855, 1.782, 20.831], [2.138, 10.945, 21.342], [9.154, 3.987, 24.962], [7.198, 8.696, 19.456], [7.403, 4.307, 23.147], [8.904, 3.028, 20.749], [9.154, 9.236, 24.963], [5.652, 9.233, 24.961], [9.152, 5.424, 23.436], [2.203, 4.102, 17.531], [7.503, 7.253, 20.849], [7.391, 1.774, 20.852], [9.1, 11.077, 21.228], [3.903, 4.305, 23.141], [5.651, 3.984, 24.961], [5.467, 9.603, 19.708], [9.148, 1.545, 24.911], [10.891, 1.585, 22.951], [8.428, 6.478, 18.931], [5.513, 8.212, 21.201], [2.156, 3.983, 24.96], [3.899, 1.58, 22.95], [4.419, 6.712, 17.324], [9.294, 8.236, 20.926], [3.833, 10.912, 19.347], [5.512, 4.466, 19.453], [3.874, 8.355, 19.213], [2.066, 8.242, 21.069], [7.243, 3.792, 18.738], [2.154, 10.671, 23.434], [10.902, 9.559, 23.147], [7.398, 1.584, 22.951], [2.15, 1.542, 24.904], [5.653, 5.422, 23.434], [3.9, 6.83, 22.949], [10.893, 3.265, 19.351], [6.191, 6.42, 18.496], [7.403, 8.085, 24.535], [7.397, 6.834, 22.949], [3.828, 7.072, 20.864], [2.188, 2.968, 21.036], [6.84, 11.341, 18.953], [5.654, 1.542, 24.906], [2.203, 5.69, 21.326], [7.404, 9.558, 23.147], [5.664, 2.945, 20.863], [10.891, 6.834, 22.95], [9.275, 4.54, 19.396], [10.856, 1.79, 20.814], [10.903, 4.309, 23.147], [3.903, 2.835, 24.534], [2.175, 9.654, 19.611], [5.653, 6.791, 24.905], [6.246, 2.062, 12.842], [9.122, 5.694, 21.292], [3.756, 5.787, 19.239], [0.675, 7.906, 15.96], [7.122, 4.309, 16.284], [5.469, 4.086, 14.558], [2.967, 7.17, 16.183], [10.963, 2.299, 16.839], [6.066, 4.847, 15.626], [7.695, 2.049, 17.02], [4.274, 0.72, 11.889], [7.784, 3.561, 17.308], [1.063, 8.572, 18.461], [7.19, 11.454, 17.611], [7.406, 6.916, 18.134], [9.15, 3.971, 17.446], [10.639, 0.122, 15.63], [8.964, -0.047, 11.212], [2.266, 9.997, 14.151], [4.588, -0.013, 14.894], [6.728, 8.928, 17.048], [6.595, 0.848, 10.399], [3.851, 3.097, 19.132], [10.988, 5.782, 19.349], [9.732, 0.63, 12.085], [0.009, -0.133, 12.924], [7.656, 7.869, 17.109], [2.412, 9.674, 11.462], [9.354, 9.621, 18.626], [3.537, 6.158, 13.847]]}, "run_times": ["melt and quench of 2 cells with the learned potential PET-MAD, 64 runs (171 atoms): 2,115 to 7,243 s each on 4 vCPUs (AMD EPYC, Intel Xeon).", "r²SCAN relaxation, 126 runs (171 atoms): 145 to 894 s each on 16 vCPUs (AMD EPYC, Intel Xeon).", "HSE06 single point, 4 runs (171 atoms): 556 to 896 s each on 16 vCPUs (AMD EPYC, Intel Xeon)."]}